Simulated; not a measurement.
{"formula": "CePO4", "space_group": "P2_1/c", "property": "relaxed structure and ground state", "method": {"name": "RPBE", "program": "dft", "in_general": "The crystal is relaxed with density functional theory in a plane-wave PAW code, using RPBE, a GGA functional, with spin. DFT starts from a learned potential's guess (PET-MAD or PET-OMat) where that lies near the starting structure, and from the starting structure too where the guess goes far. A few collinear magnetic orders are tried wherever a moment survives, and the relaxation keeps the starting symmetry unless such an order lowers it. All this is at 0 K, for perfectly ordered crystals, without zero-point energy, spin–orbit coupling, a Hubbard U or long-range dispersion forces."}, "notes": ["Ce's 4f electrons are in the valence. Functionals often place such levels poorly, and we haven't tested RPBE on them."], "caution": "Some of these results are doubtful; see the notes after them.", "values": {"volume_Å3_per_atom": 13.42, "density_g_per_cm3": 4.85, "formation_energy_eV_per_atom": -2.761, "band_gap_eV": 0.3, "least_direct_gap_eV": 0.3, "magnetic_order": "ferromagnetic", "net_spin_moment_μB_per_formula_unit": 1.0, "largest_atomic_spin_moment_μB": 0.95}, "structure": {"cell": {"a": 6.553, "b": 7.194, "c": 8.359, "beta": 125.19}, "sites": [["Ce", "4e", 0.1942, 0.158, 0.2924], ["P", "4e", 0.3043, 0.6598, 0.1959], ["O", "4e", 0.1161, 0.6733, 0.6194], ["O", "4e", 0.1864, 0.5048, 0.2493], ["O", "4e", 0.3377, 0.5993, 0.0325], ["O", "4e", 0.4244, 0.2096, 0.1302]], "relaxed_in": "RPBE", "starting_structure": "a measured one from the Crystallography Open Database", "before_relaxation": {"space_group": "P2_1/c", "cell": {"a": 6.465, "b": 7.016, "c": 8.215, "beta": 126.52}, "sites": [["Ce", "4e", 0.1817, 0.1591, 0.2818], ["P", "4e", 0.3077, 0.6635, 0.1953], ["O", "4e", 0.1171, 0.668, 0.6189], ["O", "4e", 0.195, 0.5055, 0.2492], ["O", "4e", 0.3297, 0.6054, 0.0255], ["O", "4e", 0.416, 0.2164, 0.1268]]}}, "measured": ["Measured at an unlisted temperature: a = 6.465 Å, b = 7.016 Å, c = 8.215 Å and β = 126.52° (Ni et al., American Mineralogist 80, 21, 1995; COD 9001648). The relaxed volume is 7.5% larger. In the measured cell, the relaxed fractional coordinates put every atom within 0.08 Å of its measured place."], "notes_on_the_results": {"notes": ["Relaxed CePO₄: space group P2_1/c, 24 atoms in the primitive cell, 13.42 Å³ per atom, 4.85 g/cm³", "Neighbours: Ce has 9 O at 2.48 to 2.82 Å [1 more O at 3.42 Å]. P has 4 O (3 at 1.56 and 1 at 1.57 Å). O1 has 1 P at 1.57 Å and 3 Ce (1 at 2.68, 1 at 2.81 and 1 at 2.82 Å). O2 has 1 P at 1.56 Å and 2 Ce at 2.52 and 2.56 Å. O3 has 1 P at 1.56 Å and 2 Ce at 2.48 and 2.56 Å. O4 has 1 P at 1.56 Å and 2 Ce at 2.50 and 2.57 Å.", "Formation energy: −2.761 eV per atom, from fcc Ce (space group Fm-3m), black P (space group Cmce; measured enthalpies usually start from red P or else from white P, which lies higher) and O₂ molecules.", "Magnetism: undecided, since the lowest states are too close to rank with confidence. One has opposed spins and no net moment, and the results here are for another, which is ferromagnetic, with a net moment of 1.00 μB per formula unit (μ₀M = 0.145 T). The moments within atomic spheres, whose radii are about 0.4 of each atom's shortest bond and so grow with it, are Ce 0.95 μB.", "This is the lowest state found from 15 collinear starts. On the structure relaxed from parallel spins, rougher runs with fewer k-points give the states these energies in meV per Ce, by the share of Ce–Ce pairs that are opposed: parallel, 0; none at 4.15 Å, none at 4.22 Å and all at 4.38 Å, +0.2; all at 4.15 Å, none at 4.22 Å and all at 4.38 Å, +0.2; all at 4.15 Å, none at 4.22 Å and none at 4.38 Å, +0.3. The gap depends on the order: in RPBE and on the same k-points, the other state, with opposed spins and no net moment, has a gap that is 0.06 eV wider. The list leaves out further states, from +0.4 up.", "Band gap (RPBE): 0.30 eV, direct, at the zone-boundary point k = (0.5, 0, 0). Both edges belong to the majority spin. Here k is in the reciprocal axes of the conventional cell."]}, "run_times": {"this_calculation": ["The learned potential PET-MAD, first guess at the structure, which DFT may not use (24 atoms): 14 s on 4 vCPUs (AMD EPYC).", "RPBE single point, 9 runs (24 atoms): from 17 s (36 k-points, light settings) to 2.3 min (48 k-points, spin-polarised, light settings) on 4 vCPUs, summing to 12 min.", "RPBE single point, 14 runs (spin-polarised): from 31 s (48 atoms, 24 k-points, light settings) to 3.4 min (24 atoms, 126 k-points) on 16 vCPUs, summing to 18 min.", "RPBE relaxation (24 atoms, 60 k-points, spin-polarised, 8 steps): 3.2 min on 16 vCPUs (Intel Xeon).", "RPBE single point with band energies, 2 runs (24 atoms, 126 k-points, spin-polarised): 38 s (bands at 14 k-points) and 80 s (bands at 135 k-points) on 16 vCPUs (AMD EPYC).", "Together these used 7.0 vCPU-hours."]}}